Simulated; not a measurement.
{"formula": "AgSnF6", "space_group": "P-1", "property": "phonon spectrum", "method": {"name": "harmonic phonons by finite displacements in r²SCAN", "program": "The DFT code for the forces and phonopy 4.13 for the interpolation, with our own scripts for the force constants and sums", "known_error": "In our tests of r²SCAN on magnetic insulators, mostly with a U, the highest optical frequency at Γ, without any longitudinal shift, was typically 1% from the measured one and at worst 35% (17 crystals), and the entropy, which lacks the spins' part, up to 22% too low (4)."}, "notes": ["The force constants are from frozen waves at 8 distinct wavevectors, on a superlattice that is at least 10 Å across. One further wave was calculated apart, and the interpolation doesn't use it.", "The LO–TO splitting is from Born charges and ε∞ found by perturbation theory with PBEsol+U, on the crystal as relaxed in PBEsol+U, with a U of 5 eV on Ag, so the longitudinal modes and the highest frequency are less sure than the rest.", "The optical frequencies at Γ are without the shift of the longitudinal modes.", "The sums over the modes are given whether or not the crystal survives to each temperature, and leave out anharmonicity, thermal expansion and the spins' part.", "An instability between the calculated wavevectors could be missed, as could a weak one to a uniform strain.", "The Debye temperature is that of a Debye spectrum with the same mean frequency, and can lie far from the usual one, which rests on the sound waves.", "A negative frequency is an imaginary one.", "Wavevectors q are in the reciprocal axes of the conventional cell.", "The values leave out spin–orbit coupling.", "The remaining notes are on the crystal's structure and ground state.", "r²SCAN can choose the wrong magnetic order, or give one to a crystal that really has none."], "caution": "Some of these results are doubtful; see the notes after them.", "values": {"has_imaginary_modes": false, "highest_frequency_cm-1": 645, "optical_frequencies_at_gamma_cm-1": [95, 107, 118, 132, 144, 154, 169, 186, 201, 225, 240, 256, 272, 315, 331, 382, 482, 508, 516, 594, 600], "highest_longitudinal_frequency_at_gamma_cm-1": 645, "frequencies_at_zone_boundary_cm-1": {"q = (0, 1/2, 0)": [29, 33, 71, 84, 93, 100, 140, 144, 156, 159, 194, 223, 224, 232, 252, 274, 317, 357, 380, 507, 516, 534, 585, 612], "q = (1/2, 1/2, 0)": [51, 68, 69, 81, 91, 102, 120, 144, 166, 173, 190, 207, 222, 222, 276, 296, 297, 326, 455, 460, 482, 554, 596, 625], "q = (1/2, 0, 1/2)": [51, 58, 66, 104, 108, 111, 116, 138, 141, 168, 176, 213, 218, 248, 248, 285, 328, 354, 453, 508, 514, 518, 579, 606], "q = (1/2, 1/2, 1/2)": [52, 59, 62, 85, 109, 114, 122, 134, 153, 162, 185, 204, 225, 240, 258, 277, 332, 350, 446, 509, 514, 525, 582, 604], "q = (0, 0, 1/2)": [58, 65, 71, 83, 104, 110, 129, 142, 156, 159, 194, 214, 238, 245, 264, 282, 297, 320, 458, 461, 488, 553, 595, 627], "q = (0, 1/2, 1/2)": [61, 68, 74, 80, 99, 114, 132, 141, 149, 172, 191, 208, 224, 240, 275, 290, 298, 325, 458, 461, 488, 555, 593, 618], "q = (1/2, 0, 0)": [67, 70, 73, 84, 100, 104, 119, 147, 163, 174, 194, 207, 219, 229, 277, 292, 309, 320, 456, 460, 499, 559, 591, 612]}, "dispersion_cm-1": {"(ζ, 0, 0)": {"ζ = 0": [0, 0, 0, 95, 109, 118, 132, 153, 155, 176, 186, 203, 240, 256, 256, 272, 325, 332, 382, 482, 509, 572, 594, 613], "ζ = 1/8*": [21, 24, 25, 94, 108, 117, 134, 150, 156, 171, 192, 202, 236, 248, 265, 274, 322, 330, 390, 485, 506, 570, 593, 612], "ζ = 1/4*": [42, 47, 47, 91, 106, 114, 130, 148, 160, 166, 198, 201, 225, 243, 272, 280, 317, 326, 410, 490, 496, 566, 593, 612], "ζ = 3/8*": [59, 63, 66, 86, 101, 112, 119, 149, 163, 169, 197, 205, 217, 235, 276, 287, 312, 322, 434, 479, 496, 561, 591, 612], "ζ = 1/2": [67, 70, 73, 84, 100, 104, 119, 147, 163, 174, 194, 207, 219, 229, 277, 292, 309, 320, 456, 460, 499, 559, 591, 612]}, "(0, ζ, 0)": {"ζ = 0": [0, 0, 0, 95, 115, 118, 136, 147, 157, 178, 186, 205, 227, 240, 256, 272, 317, 348, 382, 482, 508, 516, 594, 642], "ζ = 1/8*": [-8, 8, 34, 93, 105, 126, 132, 148, 154, 180, 186, 207, 224, 240, 256, 272, 317, 350, 382, 489, 508, 516, 593, 639], "ζ = 1/4*": [4, 18, 63, 89, 95, 118, 133, 146, 154, 177, 186, 211, 224, 238, 255, 273, 317, 353, 381, 504, 509, 516, 590, 631], "ζ = 3/8*": [22, 28, 75, 87, 88, 105, 137, 144, 158, 164, 192, 216, 229, 232, 253, 274, 317, 356, 381, 507, 515, 524, 586, 619], "ζ = 1/2": [29, 33, 71, 84, 93, 100, 140, 144, 156, 159, 194, 223, 224, 232, 252, 274, 317, 357, 380, 507, 516, 534, 585, 612]}, "(0, 0, ζ)": {"ζ = 0": [0, 0, 0, 95, 108, 118, 138, 145, 155, 171, 186, 225, 236, 240, 256, 272, 316, 332, 382, 482, 514, 560, 594, 631], "ζ = 1/8*": [17, 20, 29, 96, 108, 111, 139, 145, 154, 169, 189, 223, 237, 240, 257, 272, 314, 330, 390, 483, 510, 559, 594, 631], "ζ = 1/4*": [34, 39, 57, 95, 97, 113, 136, 146, 151, 166, 192, 219, 238, 242, 260, 274, 308, 326, 409, 485, 500, 556, 595, 629], "ζ = 3/8*": [49, 56, 76, 88, 91, 118, 130, 143, 152, 163, 194, 216, 238, 244, 263, 278, 301, 322, 434, 482, 487, 554, 595, 628], "ζ = 1/2": [58, 65, 71, 83, 104, 110, 129, 142, 156, 159, 194, 214, 238, 245, 264, 282, 297, 320, 458, 461, 488, 553, 595, 627]}}, "density_of_states": {"bin_width_cm-1": 40, "percent_of_modes": [2, 10, 13, 11, 9, 11, 7, 6, 5, 1, 2, 3, 7, 3, 5, 4, 0]}, "mean_frequency_cm-1": 262, "mean_frequency_by_element_cm-1": {"Ag": 147, "Sn": 212, "F": 289}, "debye_temperature_of_the_mean_frequency_K": 502, "widest_gap_cm-1": 23, "branch_groups": [{"branches": 18, "range_cm-1": [0, 357], "kinetic_energy_percent": {"F": 70, "Ag": 16, "Sn": 14}}, {"branches": 6, "range_cm-1": [380, 645], "kinetic_energy_percent": {"F": 91}}], "zero_point_energy_meV_per_atom": 48.7, "vibrational_free_energy_meV_per_atom": {"50 K": 48, "100 K": 45, "200 K": 30, "298 K": 5, "600 K": -109, "1000 K": -317}, "vibrational_entropy_J_per_K_mol_atoms": {"50 K": 3.4, "100 K": 9.3, "200 K": 19.8, "298 K": 27.7, "600 K": 43.6, "1000 K": 56.0}, "isochoric_heat_capacity_J_per_K_mol_atoms": {"50 K": 5.7, "100 K": 11.8, "200 K": 18.3, "298 K": 21.2, "600 K": 23.8, "1000 K": 24.5}, "isochoric_specific_heat_at_298_K_J_per_g_K": 0.497, "mean_on_site_force_constant_N_per_m": {"Ag": 204, "Sn": 535, "F": 127}, "rms_displacement_along_one_axis_at_298_K_Å": null, "rms_displacement_along_one_axis_at_0_K_Å": null, "rms_displacement_by_axis_at_298_K_Å": null}, "structure": {"cell": {"a": 5.149, "b": 5.178, "c": 5.634, "alpha": 65.56, "beta": 88.92, "gamma": 60.87}, "sites": [["Ag", "1a", 0, 0, 0], ["Sn", "1f", 0.5, 0, 0.5], ["F", "2i", 0.1235, 0.1353, 0.2654], ["F", "2i", 0.2487, 0.1652, 0.7378], ["F", "2i", 0.4368, 0.4367, 0.2791]], "relaxed_in": "r²SCAN", "starting_structure": "a measured one from the Crystallography Open Database"}, "ground_state": {"method": "r²SCAN", "program": "dft", "energy_above_hull_meV_per_atom": 0, "magnetic_order": "antiferromagnetic"}, "notes_on_the_results": {"notes": ["No mode is imaginary at the wavevectors that were calculated. Between them the interpolation dips to 10i cm⁻¹ in a few modes, which is probably its own error. Calculated directly at q = (0, 1/6, 0), where it gave 9i, the lowest mode is 14 cm⁻¹. At its other dips, calculated directly, the lowest mode is 12 cm⁻¹ at q = (1/8, 1/8, 1/8).", "The zone's boundary is listed only where a wave doubles the cell. The softest mode there has 37% of its kinetic energy on Sn, 34% on Ag and 29% on F, and moves the atoms mostly along a.", "The displacements are unsettled and may be far off, and the sums at 50 to 200 K are less sure than the rest, since they rest on the longest waves, which the interpolation makes too soft.", "The forces are those of its calculated antiferromagnetic order at 0 K.", "The dispersion's lines are in the reciprocal axes of the conventional cell, and run from Γ up to the wave that doubles the primitive cell. A point with * is interpolated, which is least sure for the lowest branches, and can make a real mode imaginary. At ζ = 0 the longitudinal modes have their shift for that direction. Here the interpolation may well make the lowest modes too soft.", "The remaining notes are on the crystal's structure and ground state.", "Without a U, the gap in r²SCAN of a compound with moments on an open d shell can be several times too narrow."]}, "run_times": {"this_property": ["r²SCAN single point, 151 runs (spin-polarised): from 11 s (16 atoms, 108 k-points) to 3.8 min (128 atoms, 18 k-points) on 16 vCPUs (AMD EPYC), summing to 1.8 h.", "PBEsol+U single point, 5 runs (16 atoms, spin-polarised): from 8 s (24 k-points, light settings) to 30 s (168 k-points) on 4 vCPUs (Intel Xeon 6975P-C), summing to 83 s.", "PBEsol+U search for the lowest filling of the orbitals, 2 runs (16 atoms, 12 k-points, spin-polarised, light settings): 5 to 19 s each on 4 vCPUs.", "PBEsol+U relaxation (16 atoms, 48 k-points, spin-polarised, 7 steps): 1.9 min on 4 vCPUs (AMD EPYC 7571).", "PBEsol+U single point with band energies, 2 runs (16 atoms, 168 k-points, spin-polarised): 72 s (bands at 146 k-points) and 1.8 min (bands at 75 k-points) on 4 vCPUs (Intel Xeon).", "PBEsol+U DFPT permittivity and Born charges with their ground state (16 atoms, 75 k-points, 144-point k-mesh for the field's response in a reduced basis, spin-polarised): 2.9 min on 16 vCPUs (AMD EPYC).", "phonopy, phonon spectrum and thermal properties from given force constants (8 atoms): 5 s on 4 vCPUs (Intel Xeon).", "phonopy, phonon density of states from given force constants (8 atoms): 3 s on 4 vCPUs (Intel Xeon).", "phonopy, phonon dispersion from given force constants (8 atoms): 2 s on 4 vCPUs (Intel Xeon).", "Together these used 30 vCPU-hours."]}}